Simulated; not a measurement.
{"formula": "Pd2Au3In2", "space_group": "C2/m", "property": "Bader charges", "method": {"name": "r²SCAN, with Bader's analysis of the density", "program": "our DFT code", "known_error": "In our tests on over 100 crystals, our DFT code's and VASP's mean charges of an element differed by 0.01 e in the median, and by about 0.3 e at most, in perchlorates, where our DFT code's match a calculation with all the electrons."}, "notes": ["Sites are numbered by element in the order of the structure's list, and are given only where an element's atoms differ by 0.05 e or more.", "A Bader charge is not an oxidation state: in a salt it's usually smaller, and in an alloy it also counts how the atoms share the space.", "Our own script averages the atoms' charges, and gives any maximum of the density on a bond between two like atoms of a non-metal or metalloid to those atoms.", "Electrons between the atoms, as in an electride, count as an atom's unless the density has a maximum there.", "The values leave out spin–orbit coupling."], "values": {"mean_charges_e": {"Pd": -0.24, "Au": -0.41, "In": 0.85}, "charges_of_unlike_sites_e": {"Au1": -0.37, "Au2": -0.43}, "mean_basin_volumes_Å3": {"Pd": 16.8, "Au": 19.6, "In": 15.5}}, "structure": {"cell": {"a": 8.887, "b": 4.138, "c": 6.798, "beta": 99.78}, "sites": [["Pd", "4i", 0.2877, 0, 0.8529], ["Au", "2a", 0, 0, 0], ["Au", "4i", 0.1385, 0, 0.4226], ["In", "4i", 0.4155, 0, 0.2615]], "relaxed_in": "r²SCAN", "starting_structure": "a calculated one from the Alexandria database"}, "ground_state": {"method": "r²SCAN", "program": "our DFT code", "energy_above_hull_meV_per_atom": 15, "magnetic_order": "none"}, "run_times": {"this_property": ["Our DFT code, r²SCAN single point with Bader charges (7 atoms, 768 k-points): 14 s on 16 vCPUs (AMD EPYC)."]}}